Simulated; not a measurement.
{"material": "Pnnm CuSe₂(010) on P4/mmm MnPt(110)", "family": "joints between two conductors", "design": {"substrate": "MnPt", "film": "CuSe2", "fit": 1}, "method": "One abrupt interface between two stoichiometric slabs in vacuum, at 0 K, with the film strained to the substrate. Indices are on the axes of each space group's standard setting. Each crystal was relaxed beforehand in r²SCAN+rVV10 in VASP. The learned potential PET-MAD ranked its faces and endings, and with D3 chose the arrangement, and but for magnetic metals and some other magnets set the film's thinning and inner displacements and each slab's far face, which DFT holds as they are. r²SCAN+rVV10 in our DFT code (PAW, 480 eV, dipole correction) relaxed up to 6 Å on each side of the interface, and the same atoms of each slab alone, for up to three pairs of endings. The values are those of the pair with the highest work of separation less the cost of its two cuts, which is the potential's less what the bare slabs gain in DFT.", "check_against_measurements": {"summary": "The works were compared with published values for 30 pairs. The 6 pairs of solid elements, whose values rest on estimated surface energies, were 0.27 J/m² off (root mean square), but the 24 of a metal on a carbide, nitride or boride, mostly measured as liquid drops and then raised by 28% (the median by which the solid metals' calculated surface energies exceed their liquids' measured surface tensions), were 1.3 J/m² too high on average, and their differences hardly beat predicting none (1.15 against 1.26 J/m²). The work functions of 41 faces, nearly all of elements, were 0.31 eV off, and 0.11 eV too low on average. Works between other compounds, and the distance, are unchecked. About a fifth of the library was added after this comparison: most of its magnets, ordered alloys and semimetals, every crystal of over 24 atoms, and those with Pr, Nd or a noble gas.", "properties": {"work of separation": {"bar": "missed, with an error in a change of 1.18 J/m², against a bar of 0.45 and 1.44 for predicting no change", "least_change_taken_as_resolved": "1.45 J/m²"}, "contact potential": {"bar": "missed, with an error in a change of 0.41 eV, against a bar of 0.30 and 0.82 for predicting no change", "least_change_taken_as_resolved": "0.45 eV"}}}, "warnings": ["r²SCAN often makes a magnetic metal's moments too large, as it may MnPt's.", "Nothing tests how far the two crystals would react in time, or whether this interface could be grown. Other faces, endings or oxygen contents can give very different values."], "caution": "Some of these results are doubtful; see the notes after them.", "substrate": {"formula": "MnPt", "space_group": "P4/mmm", "lattice_lengths_A": [2.826, 2.826, 3.649], "face": "(110)", "cells_in_the_ending": 1, "outer_planes_before_relaxing": "MnPt, MnPt at 2.0 Å", "on_the_relaxed_bare_face": "each element's outermost atom lies at a depth of 0.0 Å for Mn and 0.2 Å for Pt", "bare_work_function_eV": 4.57}, "film": {"formula": "CuSe2", "space_group": "Pnnm", "lattice_lengths_A": [5.006, 6.195, 3.737], "face": "(010)", "cells_in_the_ending": 1, "outer_planes_before_relaxing": "Se, Cu at 0.7 Å, Se at 1.4 Å", "on_the_relaxed_bare_face": "each element's outermost atom lies at a depth of 0.0 Å for Se and 0.9 Å for Cu", "note": "The lattice lengths are the unstrained crystal's, and the bare levels the strained film's.", "bare_work_function_eV": 5.16}, "fit": "4 cells of CuSe₂(010) on 5 of MnPt(110), with [001] along [001], in 72.9 Å² and 108 atoms; the film is strained by −0.2% and −2.4% in the plane and +2.3% along its normal", "values": {"work_of_separation_J_per_m2": 2.02, "shortest_distance_across_A": 2.45, "contact_potential_eV": 0.58}, "standard_errors": {}, "definitions": {"work_of_separation_J_per_m2": "The energy to part the interface into two relaxed slabs, with the film still strained.", "shortest_distance_across_A": "The shortest distance between an atom of the substrate and one of the film.", "contact_potential_eV": "The film's work function less the substrate's, on the bare faces that join."}, "search": ["the learned potential PET-MAD, with D3's dispersion, relaxed 32 placings, and has a work of separation of 2.72 J/m² for this one", "MnPt ends, before relaxing and in one cell of its face, in MnPt, MnPt at 2.0 Å", "CuSe₂ ends, before relaxing and in one cell of its face, in Se, Cu at 0.7 Å, Se at 1.4 Å", "MnPt's (110) is (100) on the fcc-like axes that are often used for it", "the potential has no spin, and was given V in place of Mn", "in the search, magnetic MnPt kept its bulk's structure throughout"], "other_endings": [], "bonding": "shortest distance across 2.45 Å (Se–Mn, the film's atom first); contacts within 1.17 times their covalent radii and 0.7 Å of both atoms' shortest: Se–Mn 11.0 per nm² at 2.45–2.57 Å, Se–Pt 9.6 per nm² at 2.58–2.70 Å, Cu–Mn 4.1 per nm² at 2.62–2.98 Å, Cu–Pt 4.1 per nm² at 2.62–2.79 Å", "magnetism": ["bulk MnPt is antiferromagnetic, with 4.0 µB on Mn, which came lowest from 6 collinear starts in VASP's r²SCAN before it was relaxed, by 72 meV for each magnetic atom; longer and non-collinear orders weren't tried, and the real crystal's may differ", "in our DFT code's spheres, which differ from VASP's, its magnetic atoms nearest the interface have 3.8 to 4.1 µB on Mn, against 4.2 µB on Mn at the bare face; inside the slab they have 4.0 µB on Mn", "MnPt's cells are counted as magnetic ones, and its slab's moments needn't cancel", "with spins started as in the bulk, the joined cell has −1.3 µB, and its parts −0.1"], "moments_of_the_structures_atoms_bohr_magnetons": [-0.03, -4.23, 4.04, -0.02, -0.0, -4.02, 4.0, -0.01, -0.0, -3.99, 3.81, 0.03, -0.04, -4.23, 4.04, -0.02, -0.01, -4.01, 3.99, -0.01, 0.02, -3.98, 3.82, 0.01, -0.03, -4.23, 4.04, -0.01, -0.0, -4.02, 3.98, -0.0, 0.02, -3.95, 3.77, 0.07, -0.03, -4.23, 4.04, -0.01, 0.0, -4.03, 4.01, 0.01, 0.01, -3.97, 4.06, 0.05, -0.03, -4.23, 4.04, -0.01, -0.0, -4.02, 4.01, -0.0, -0.01, -3.96, 3.92, -0.01, 0.0, 0.0, -0.0, 0.0, -0.01, -0.0, -0.0, -0.0, -0.01, 0.03, -0.01, 0.0, 0.0, 0.0, 0.0, 0.0, 0.01, 0.0, 0.0, 0.01, 0.01, -0.02, 0.06, -0.06, 0.0, 0.0, -0.0, 0.0, 0.0, 0.0, 0.01, 0.0, -0.01, 0.0, -0.01, -0.05, -0.0, 0.0, 0.0, -0.0, 0.0, -0.0, -0.01, -0.01, -0.01, -0.04, -0.01, -0.03], "structure": {"cell_A": [[3.649, 0.0, 0.0], [0.0, 19.98, 0.0], [0.0, 0.0, 38.4]], "symbols": "Pt Mn Mn Pt Pt Mn Mn Pt Pt Mn Mn Pt Pt Mn Mn Pt Pt Mn Mn Pt Pt Mn Mn Pt Pt Mn Mn Pt Pt Mn Mn Pt Pt Mn Mn Pt Pt Mn Mn Pt Pt Mn Mn Pt Pt Mn Mn Pt Pt Mn Mn Pt Pt Mn Mn Pt Pt Mn Mn Pt Se Cu Se Se Cu Se Se Cu Se Se Cu Se Se Cu Se Se Cu Se Se Cu Se Se Cu Se Se Cu Se Se Cu Se Se Cu Se Se Cu Se Se Cu Se Se Cu Se Se Cu Se Se Cu Se", "substrate_atoms": 60, "positions_from_the_learned_potential_A": [[1.82, 0.0, 7.55], [0.0, 2.0, 7.55], [0.0, 0.0, 9.54], [1.82, 2.0, 9.54], [1.82, 0.0, 11.54], [0.0, 2.0, 11.54], [0.0, 0.0, 13.54], [1.82, 2.0, 13.54], [1.82, 0.0, 15.54], [0.0, 2.0, 15.54], [0.0, 0.0, 17.54], [1.82, 2.0, 17.54], [1.82, 4.0, 7.55], [0.0, 5.99, 7.55], [0.0, 4.0, 9.54], [1.82, 5.99, 9.54], [1.82, 4.0, 11.54], [0.0, 5.99, 11.54], [0.0, 4.0, 13.54], [1.82, 5.99, 13.54], [1.82, 4.0, 15.54], [0.0, 5.99, 15.54], [0.0, 4.0, 17.54], [1.82, 5.99, 17.54], [1.82, 7.99, 7.55], [0.0, 9.99, 7.55], [0.0, 7.99, 9.54], [1.82, 9.99, 9.54], [1.82, 7.99, 11.54], [0.0, 9.99, 11.54], [0.0, 7.99, 13.54], [1.82, 9.99, 13.54], [1.82, 7.99, 15.54], [0.0, 9.99, 15.54], [0.0, 7.99, 17.54], [1.82, 9.99, 17.54], [1.82, 11.99, 7.55], [0.0, 13.99, 7.55], [0.0, 11.99, 9.54], [1.82, 13.99, 9.54], [1.82, 11.99, 11.54], [0.0, 13.99, 11.54], [0.0, 11.99, 13.54], [1.82, 13.99, 13.54], [1.82, 11.99, 15.54], [0.0, 13.99, 15.54], [0.0, 11.99, 17.54], [1.82, 13.99, 17.54], [1.82, 15.98, 7.55], [0.0, 17.98, 7.55], [0.0, 15.98, 9.54], [1.82, 17.98, 9.54], [1.82, 15.98, 11.54], [0.0, 17.98, 11.54], [0.0, 15.98, 13.54], [1.82, 17.98, 13.54], [1.82, 15.98, 15.54], [0.0, 17.98, 15.54], [0.0, 15.98, 17.54], [1.82, 17.98, 17.54], [2.11, 11.13, 30.85], [0.29, 12.51, 29.92], [2.11, 14.18, 29.53], [0.28, 11.62, 27.6], [2.11, 15.06, 26.95], [0.29, 13.51, 26.22], [2.16, 11.13, 24.44], [0.33, 12.73, 23.77], [2.15, 14.09, 22.67], [1.76, 10.79, 20.95], [2.05, 14.99, 20.07], [0.74, 12.98, 19.56], [2.11, 6.13, 30.85], [0.29, 7.52, 29.92], [2.11, 9.18, 29.53], [0.28, 6.63, 27.6], [2.11, 10.06, 26.95], [0.29, 8.51, 26.22], [2.11, 6.05, 24.65], [0.29, 7.58, 23.83], [2.11, 9.27, 23.03], [0.2, 6.77, 21.52], [3.58, 10.16, 19.49], [1.81, 7.95, 19.14], [2.11, 1.14, 30.85], [0.29, 2.52, 29.92], [2.11, 4.19, 29.53], [0.28, 1.63, 27.6], [2.11, 5.07, 26.95], [0.29, 3.52, 26.22], [2.09, 0.94, 24.58], [0.25, 2.57, 23.89], [2.08, 4.17, 23.28], [0.21, 2.12, 21.47], [2.02, 5.36, 21.29], [1.83, 4.09, 19.2], [2.11, 16.12, 30.85], [0.29, 17.51, 29.92], [2.11, 19.17, 29.53], [0.28, 16.62, 27.6], [2.11, 0.07, 26.95], [0.29, 18.5, 26.22], [2.14, 15.95, 24.13], [0.3, 17.58, 23.88], [2.11, 19.05, 23.09], [0.16, 16.57, 19.83], [2.04, 0.71, 21.41], [1.83, 19.96, 19.16]], "relaxed_positions_A": [[1.82, 0.0, 7.55], [0.0, 2.0, 7.55], [0.0, 0.0, 9.54], [1.82, 2.0, 9.54], [1.82, 0.0, 11.54], [0.0, 2.0, 11.54], [0.0, -0.01, 13.52], [1.83, 2.01, 13.53], [1.83, 0.02, 15.48], [0.01, 2.01, 15.53], [0.01, -0.0, 17.47], [1.84, 2.0, 17.48], [1.82, 4.0, 7.55], [0.0, 5.99, 7.55], [0.0, 4.0, 9.54], [1.82, 5.99, 9.54], [1.82, 4.0, 11.54], [0.0, 5.99, 11.54], [0.0, 4.0, 13.52], [1.83, 5.98, 13.51], [1.83, 4.0, 15.51], [0.0, 6.0, 15.5], [0.01, 4.01, 17.5], [1.83, 6.03, 17.44], [1.82, 7.99, 7.55], [0.0, 9.99, 7.55], [0.0, 7.99, 9.54], [1.82, 9.99, 9.54], [1.82, 7.99, 11.54], [0.0, 9.99, 11.54], [-0.0, 8.0, 13.51], [1.82, 10.0, 13.53], [1.82, 7.98, 15.46], [-0.02, 10.02, 15.55], [-0.01, 8.03, 17.43], [1.79, 10.0, 17.48], [1.82, 11.99, 7.55], [0.0, 13.99, 7.55], [0.0, 11.99, 9.54], [1.82, 13.99, 9.54], [1.82, 11.99, 11.54], [0.0, 13.99, 11.54], [-0.0, 12.01, 13.55], [1.82, 13.99, 13.55], [1.81, 12.0, 15.55], [-0.01, 14.01, 15.59], [-0.04, 12.04, 17.59], [1.79, 14.05, 17.52], [1.82, 15.98, 7.55], [0.0, 17.98, 7.55], [0.0, 15.98, 9.54], [1.82, 17.98, 9.54], [1.82, 15.98, 11.54], [0.0, 17.98, 11.54], [0.0, 15.98, 13.56], [1.83, 17.98, 13.54], [1.83, 16.0, 15.57], [0.0, 17.96, 15.54], [-0.0, 16.03, 17.74], [1.83, 17.99, 17.45], [2.12, 11.09, 30.92], [0.3, 12.47, 29.98], [2.12, 14.14, 29.59], [0.3, 11.58, 27.67], [2.12, 15.02, 27.01], [0.3, 13.47, 26.28], [2.16, 11.03, 24.44], [0.34, 12.63, 23.88], [2.17, 13.99, 22.88], [1.61, 11.12, 20.74], [2.21, 15.05, 20.07], [0.69, 13.24, 19.73], [2.12, 6.09, 30.92], [0.3, 7.47, 29.98], [2.12, 9.14, 29.59], [0.3, 6.59, 27.67], [2.12, 10.02, 27.01], [0.3, 8.47, 26.28], [2.1, 6.04, 24.66], [0.29, 7.56, 23.83], [2.14, 9.13, 23.08], [0.19, 6.73, 21.46], [3.49, 10.21, 19.46], [1.81, 7.99, 19.13], [2.12, 1.1, 30.92], [0.3, 2.48, 29.98], [2.12, 4.15, 29.59], [0.3, 1.59, 27.67], [2.12, 5.03, 27.01], [0.3, 3.48, 26.28], [2.11, 0.88, 24.59], [0.27, 2.5, 23.93], [2.09, 4.12, 23.33], [0.19, 2.1, 21.5], [2.01, 5.28, 21.29], [1.84, 4.11, 19.18], [2.12, 16.08, 30.92], [0.3, 17.46, 29.98], [2.12, 19.13, 29.59], [0.3, 16.58, 27.67], [2.12, 0.03, 27.01], [0.3, 18.46, 26.28], [2.15, 15.92, 24.26], [0.31, 17.53, 23.93], [2.12, 18.99, 23.11], [0.3, 16.61, 20.1], [2.01, 0.66, 21.4], [1.85, 19.95, 19.13]], "largest_force_eV_per_A": 0.078}, "notes_on_the_results": {"warnings": ["The joined cell has rearranged, moving an atom of Se in CuSe₂ by 2.3 Å, and another search could end elsewhere.", "The crystals have begun to react or mix, and the values include that. These atoms have lost at least half of their shortest bonds to their own crystal, and are bonded to the other: 2 Se of CuSe₂ (from Se to Mn) and 1 Se of CuSe₂ (from Cu to Mn)."]}, "run_times": ["structure search with the learned potential PET-MAD and D3 (108 atoms): 187 s on 16 vCPUs (Intel Xeon).", "r²SCAN+rVV10 relaxation of a slab in our DFT code, 3 runs (48 to 108 atoms): 75 to 2,905 s each on 16 vCPUs (AMD EPYC, Intel Xeon).", "r²SCAN+rVV10 single point of a slab in our DFT code (108 atoms): 779 s on 60 vCPUs (Intel Xeon).", "r²SCAN+rVV10 single point of a slab in our DFT code, 2 runs (48 to 60 atoms): 54 to 77 s each on 16 vCPUs (AMD EPYC)."]}